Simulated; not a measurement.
{"series": "A molecule breaks one of a surface atom's bonds (the proton's relay: H₂O; the surface: β-Si₃N₄(0001) with 6.0 Cl and 6.0 NH per nm²; the site: 1; the bond: to *N (a back bond); the atom's end groups: Cl; the atom's bonds to the solid: 3)", "what_changes": "the etchant", "about": "These values are gathered from the members' own records, and the series may have further members that aren't given here. A pair of members is compared in the methods that have both. The methods disagree on it if two put it in opposite orders, each by more than any stated margin, and it's otherwise too close to tell if one is within that margin. Signs are counted likewise. A percentage is null where the mean size is within the margin. Agreement between methods doesn't show that they're right.", "quantities": [{"quantity": "the adsorption energy, in eV", "methods_and_checks": ["Plane-wave PAW DFT on slabs in VASP 6.6.1, with no zero-point terms. A learned potential proposed the structures, r²SCAN+rVV10 converged them, and any other method is a single point on those. Where 17 saddles from the same search were set against experiments, mostly for small molecules on silicon and metals, r²SCAN+rVV10's energy from the gas was off by 0.38 eV on average (70% of their mean size), and too low in 16. Against seven measured activation energies of eliminations from silanes, halodisilanes and germanes in the gas, r²SCAN+rVV10 with zero-point terms was off by 0.18 eV on average (8%), and missed our mark on the changes between like reactions (0.28 eV off, or about 100% of their mean size). On those molecules ωB97M-V (7%) and CCSD(T) (5%) met our marks. The highest step of one atom's removal didn't predict the measured activation energies of eight whole etches of Si and SiO₂, and missed our mark. Three of those, all by halogens or their atoms, had a stage for which no path to a stable product was found, and the other five were off by 0.8 eV on average (about 80%). These checks, and any counts of repeated searches, are from calculations in our DFT code, another code. The quickest 26 of 28 steps that were searched afresh in both codes had the same sort of outcome, though in one a search found only a part of the path. Their r²SCAN+rVV10 barriers and other energies differed by a mean 0.018 eV (under 2%), and by at most 0.05 eV but for two reaction energies (0.13 and 0.28 eV), whose searches probably found different products. The other 2 weren't compared. RPBE has no dispersion term, so can put a state that dispersion binds, as it does a large adsorbed molecule, far too high. The methods' agreement is therefore also counted without it. A value “on a cluster” is a hybrid's on the slab, corrected to the named method on a cluster that is cut from it, and so isn't independent of that hybrid's."], "members": [{"member": "HCl", "note": "Its own record lists a doubt. Its path starts with one bond already parted, for which no saddle was located.", "r²SCAN+rVV10": -0.61, "CCSD(T) on a cluster": -0.47, "HSE06-D3(BJ)": -0.59, "rev-vdW-DF2": -0.57, "RPBE": -0.12, "ωB97M-V on a cluster": -0.51}, {"member": "HF", "note": "Its own record lists a doubt.", "r²SCAN+rVV10": -0.75, "CCSD(T) on a cluster": -0.59, "HSE06-D3(BJ)": -0.67, "rev-vdW-DF2": -0.66, "RPBE": -0.25, "ωB97M-V on a cluster": -0.64}], "agreement": {"margin": 0.03, "all methods but CCSD(T) on a cluster and RPBE and ωB97M-V on a cluster": {"on_each_member's_sign": {"agree": 2, "disagree": 0}, "on_each_pair's_order": {"agree": 1, "disagree": 0}}, "all methods": {"on_each_member's_sign": {"agree": 2, "disagree": 0}, "on_each_pair's_order": {"agree": 1, "disagree": 0}}, "HSE06-D3(BJ) against r²SCAN+rVV10": {"on_each_member's_sign": {"agree": 2, "disagree": 0}, "on_each_pair's_order": {"agree": 1, "disagree": 0}, "mean_difference": 0.05, "mean_absolute_difference_as_percent_of_the_mean_size": 7.4, "mean_absolute_difference_in_changes_between_members_as_percent_of_their_mean_size": 42.9}, "rev-vdW-DF2 against r²SCAN+rVV10": {"on_each_member's_sign": {"agree": 2, "disagree": 0}, "on_each_pair's_order": {"agree": 1, "disagree": 0}, "mean_difference": 0.065, "mean_absolute_difference_as_percent_of_the_mean_size": 9.6, "mean_absolute_difference_in_changes_between_members_as_percent_of_their_mean_size": 35.7}, "CCSD(T) on a cluster against r²SCAN+rVV10": {"on_each_member's_sign": {"agree": 2, "disagree": 0}, "on_each_pair's_order": {"agree": 1, "disagree": 0}, "mean_difference": 0.15, "mean_absolute_difference_as_percent_of_the_mean_size": 22.1, "mean_absolute_difference_in_changes_between_members_as_percent_of_their_mean_size": 14.3}, "RPBE against r²SCAN+rVV10": {"on_each_member's_sign": {"agree": 2, "disagree": 0}, "on_each_pair's_order": {"agree": 1, "disagree": 0}, "mean_difference": 0.495, "mean_absolute_difference_as_percent_of_the_mean_size": 72.8, "mean_absolute_difference_in_changes_between_members_as_percent_of_their_mean_size": 7.1}, "ωB97M-V on a cluster against r²SCAN+rVV10": {"on_each_member's_sign": {"agree": 2, "disagree": 0}, "on_each_pair's_order": {"agree": 1, "disagree": 0}, "mean_difference": 0.105, "mean_absolute_difference_as_percent_of_the_mean_size": 15.4, "mean_absolute_difference_in_changes_between_members_as_percent_of_their_mean_size": 7.1}}}, {"quantity": "the reaction energy, in eV", "methods_and_checks": ["Plane-wave PAW DFT on slabs in VASP 6.6.1, with no zero-point terms. A learned potential proposed the structures, r²SCAN+rVV10 converged them, and any other method is a single point on those. Where 17 saddles from the same search were set against experiments, mostly for small molecules on silicon and metals, r²SCAN+rVV10's energy from the gas was off by 0.38 eV on average (70% of their mean size), and too low in 16. Against seven measured activation energies of eliminations from silanes, halodisilanes and germanes in the gas, r²SCAN+rVV10 with zero-point terms was off by 0.18 eV on average (8%), and missed our mark on the changes between like reactions (0.28 eV off, or about 100% of their mean size). On those molecules ωB97M-V (7%) and CCSD(T) (5%) met our marks. The highest step of one atom's removal didn't predict the measured activation energies of eight whole etches of Si and SiO₂, and missed our mark. Three of those, all by halogens or their atoms, had a stage for which no path to a stable product was found, and the other five were off by 0.8 eV on average (about 80%). These checks, and any counts of repeated searches, are from calculations in our DFT code, another code. The quickest 26 of 28 steps that were searched afresh in both codes had the same sort of outcome, though in one a search found only a part of the path. Their r²SCAN+rVV10 barriers and other energies differed by a mean 0.018 eV (under 2%), and by at most 0.05 eV but for two reaction energies (0.13 and 0.28 eV), whose searches probably found different products. The other 2 weren't compared. RPBE has no dispersion term, so can put a state that dispersion binds, as it does a large adsorbed molecule, far too high. The methods' agreement is therefore also counted without it. A value “on a cluster” is a hybrid's on the slab, corrected to the named method on a cluster that is cut from it, and so isn't independent of that hybrid's."], "members": [{"member": "HCl", "note": "Its own record lists a doubt. It's to the lowest product found, which is at another bond or site than the path.", "r²SCAN+rVV10": 0.95, "HSE06-D3(BJ)": 1.02, "rev-vdW-DF2": 0.93, "RPBE": 1.39}, {"member": "HF", "note": "Its own record lists a doubt. It's to the lowest product found. The path's own is -0.00 eV in r²SCAN+rVV10.", "r²SCAN+rVV10": -0.1, "HSE06-D3(BJ)": 0.14, "rev-vdW-DF2": 0.03, "RPBE": 0.28}], "agreement": {"margin": 0.03, "all methods but RPBE": {"on_each_member's_sign": {"agree": 1, "disagree": 1}, "on_each_pair's_order": {"agree": 1, "disagree": 0}}, "all methods": {"on_each_member's_sign": {"agree": 1, "disagree": 1}, "on_each_pair's_order": {"agree": 1, "disagree": 0}}, "HSE06-D3(BJ) against r²SCAN+rVV10": {"on_each_member's_sign": {"agree": 1, "disagree": 1}, "on_each_pair's_order": {"agree": 1, "disagree": 0}, "mean_difference": 0.155, "mean_absolute_difference_as_percent_of_the_mean_size": 29.5, "mean_absolute_difference_in_changes_between_members_as_percent_of_their_mean_size": 16.2}, "rev-vdW-DF2 against r²SCAN+rVV10": {"on_each_member's_sign": {"agree": 1, "disagree": 0, "too_close_to_tell": 1}, "on_each_pair's_order": {"agree": 1, "disagree": 0}, "mean_difference": 0.055, "mean_absolute_difference_as_percent_of_the_mean_size": 14.3, "mean_absolute_difference_in_changes_between_members_as_percent_of_their_mean_size": 14.3}, "RPBE against r²SCAN+rVV10": {"on_each_member's_sign": {"agree": 1, "disagree": 1}, "on_each_pair's_order": {"agree": 1, "disagree": 0}, "mean_difference": 0.41, "mean_absolute_difference_as_percent_of_the_mean_size": 78.1, "mean_absolute_difference_in_changes_between_members_as_percent_of_their_mean_size": 5.7}}}]}